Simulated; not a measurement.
{"formula": "CaScPt2Al", "space_group": "I-4m2", "property": "plasma frequency and Fermi velocity", "method": {"name": "r²SCAN", "program": "The DFT code and BoltzTraP2 26.3.1", "known_error": "In our tests on 28 metals, its plasma frequencies missed the measured ones by 13% in the median and were mostly too high, most of all in the magnets Fe and FeSn, at 1.7 and 2.6 times the measured."}, "notes": ["BoltzTraP2 interpolated the bands from 525 irreducible k-points. The sums over the Fermi surface are at 300 K, without spin–orbit coupling. The plasma frequency is Drude's, unscreened. All electrons are taken to have one mean free path λ, which isn't calculated. Correlations that make electrons heavier are left out."], "structure": {"cell": {"a": 4.19, "c": 11.628}, "sites": [["Ca", "2a", 0, 0, 0], ["Sc", "2c", 0, 0.5, 0.25], ["Pt", "4e", 0, 0, 0.3856], ["Al", "2d", 0, 0.5, 0.75]], "relaxed_in": "r²SCAN", "starting_structure": "a calculated one from the Alexandria database"}, "values": {"plasma_frequency_eV": 4.12, "rms_fermi_velocity_1e5_m_per_s": 5.27, "resistivity_times_mean_free_path_1e-16_ohm_m2": 16.1, "lowest_plasma_frequency_eV": 4.11, "highest_plasma_frequency_eV": 4.12, "resistivity_times_mean_free_path_along_best_axis_1e-16_ohm_m2": 16.0, "resistivity_times_mean_free_path_along_worst_axis_1e-16_ohm_m2": 16.5}, "ground_state": {"method": "r²SCAN", "program": "dft", "energy_above_hull_meV_per_atom": 67, "magnetic_order": "none"}, "notes_on_the_results": {"notes": ["The plasma frequency is 4.12 eV in the ab plane and 4.11 along c, with a root mean square of 4.12. On their own k-mesh, these sums have 0.48 states per eV and atom at the Fermi level.", "The resistivity times λ is 16.0 × 10⁻¹⁶ Ω m² in the ab plane and 16.5 along c, with a harmonic mean of 16.1."]}, "run_times": {"this_property": ["r²SCAN single point with band energies, 4 runs (5 atoms, 512 k-points): from 13 s (bands at 87 k-points) to 31 s (bands at 320 k-points) on 4 vCPUs (AMD EPYC), summing to 88 s.", "r²SCAN single point with band energies (5 atoms, 512 k-points, bands at 525 k-points): 9 s on 16 vCPUs (AMD EPYC).", "BoltzTraP2, band interpolation and Boltzmann transport, 3 runs (5 atoms, 4 bands): from 7 s (87 irreducible k-points) to 9 s (525 irreducible k-points) on 4 vCPUs (AMD EPYC), summing to 25 s.", "Together these used 9.9 vCPU-minutes."]}}